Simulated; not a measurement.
{"formula": "Cu2B2SeS3", "space_group": "C2", "property": "Pockels effect", "method": {"name": "r²SCAN perturbation theory for χ⁽²⁾, the Raman tensors, the Born charges and the vibrations at Γ, in a clamped cell at 0 K and at low optical frequency", "program": "The DFT code, with our own scripts for combining those by Veithen, Gonze and Ghosez's formula", "known_error": "In our tests on ten bulk crystals with gaps over 1.5 eV in r²SCAN, a main entry was typically 16% from the measured one and 0.6 to 1.3 times it, but three or four times off against films of AlN and GaN, and other entries were rougher."}, "notes": ["r is in Voigt's notation, with x along a, y along b and z normal to both. Symmetry gives the entries that aren't listed, and all change sign in the inverted crystal.", "Each largest value is over all polarisations of the light and directions of the field. The field's sense, which isn't given, is the one that makes r positive, and its parts' signs follow that.", "A field E changes the refractive index n by −n³rE/2.", "Copper's filled 3d levels lie too high in r²SCAN, which often makes the gap far too narrow, so the electrons' response may be several times too large.", "The electrons' and the ions' parts are given for the six largest entries only.", "The remaining notes are on the crystal's structure and ground state.", "r²SCAN puts Cu's and Ag's filled d levels too high, so such a compound's gap is typically 0.6 to 1.1 eV too narrow, and can close."], "values": {"largest_r_pm_per_V": 0.92, "largest_n3r_pm_per_V": 20.7, "largest_n3r_over_the_permittivity_along_the_field_pm_per_V": 2.25, "of_the_largest_r": {"light_polarised": "at θ = 68° from z and φ = 180° from x", "field": "along b", "electrons_part_pm_per_V": 0.5, "ions_part_pm_per_V": 0.42, "clamped_permittivity_along_the_field": 9.22, "vibrations_that_give_most": [{"frequency_cm-1": 608, "part_pm_per_V": 0.15, "kinetic_energy": "95% on B"}, {"frequency_cm-1": 189, "part_pm_per_V": 0.14, "kinetic_energy": "63% on Cu, 17% on Se and 15% on S"}, {"frequency_cm-1": 636, "part_pm_per_V": 0.05, "kinetic_energy": "87% on B and 12% on S"}]}, "r_pm_per_V": {"r12": -0.67, "r52": 0.63, "r32": 0.61, "r63": 0.59, "r61": -0.39, "r43": 0.33, "r41": 0.26, "r22": 0.08}, "electrons_parts_pm_per_V": {"r12": -0.29, "r52": 0.46, "r32": 0.47, "r63": 0.48, "r61": -0.28, "r43": 0.49}, "ions_parts_pm_per_V": {"r12": -0.38, "r52": 0.16, "r32": 0.13, "r63": 0.11, "r61": -0.11, "r43": -0.16}, "refractive_indices_for_light_polarised": {"at θ = 86° from z and φ = 0° from x": 2.802, "along b": 2.837, "at θ = 4° from z and φ = 180° from x": 2.887}}, "structure": {"cell": {"a": 10.436, "b": 5.014, "c": 5.116, "beta": 118.37}, "sites": [["Cu", "4c", 0.1335, 0, 0.8728], ["B", "4c", 0.1283, 0.5226, 0.3879], ["Se", "2a", 0, 0.3104, 0], ["S", "2b", 0, 0.7168, 0.5], ["S", "4c", 0.2499, 0.7674, 0.3059]], "relaxed_in": "r²SCAN", "starting_structure": "a calculated one from the Open Quantum Materials Database"}, "ground_state": {"method": "r²SCAN", "program": "dft", "energy_above_hull_meV_per_atom": 21, "magnetic_order": "none"}, "notes_on_the_results": {"notes": ["The electrons' response keeps r²SCAN's own gap, which is about 1.8 eV on its k-mesh, though a mesh can miss the band edges. The cell is clamped, as above its acoustic resonances, so the part that a piezoelectric strain adds is left out.", "The product n³r is largest for about the same light and field as r.", "The ratio of n³r to the clamped permittivity along the field is largest for about the same light and field as r."]}, "run_times": {"this_property": ["r²SCAN DFPT Raman tensors and χ⁽²⁾ with their ground state (8 atoms, 5×5×5 k-mesh, 7×7×7 k-mesh for the density and further k-points of its own for the field's response): 92 s on 16 vCPUs (AMD EPYC).", "r²SCAN DFPT Γ-point phonons, permittivity and Born charges with their ground state (8 atoms, 128 k-points, further k-points of its own for the field's response): 28 s on 16 vCPUs (AMD EPYC).", "Together these used 32 vCPU-minutes."]}}